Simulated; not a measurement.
{"formula": "Y3Rh2Al9", "space_group": "Immm", "property": "electric field gradients and quadrupole couplings", "method": {"name": "r²SCAN", "program": "dft", "known_error": "In our tests on 74 crystals, 83 quadrupole couplings of various elements lay typically 10% from the measured ones, and within 25% four times in five, though small ones can be far off."}, "notes": ["The gradients are for atoms at rest. Vzz is the tensor's principal value of largest size. A coupling is the size of eQVzz/h, for the isotope's tabulated quadrupole moment Q (Stone, IAEA, INDC(NDS)-0833, 2021). A site's number counts its element's sites in the structure's order."], "caution": "Some of these results are doubtful; see the notes after them.", "structure": {"cell": {"a": 4.297, "b": 9.633, "c": 12.334}, "sites": [["Y", "2a", 0, 0, 0], ["Y", "4i", 0, 0, 0.2959], ["Rh", "4h", 0, 0.1781, 0.5], ["Al", "2d", 0.5, 0, 0.5], ["Al", "8l", 0, 0.2834, 0.1289], ["Al", "8l", 0, 0.361, 0.3501]], "relaxed_in": "r²SCAN", "starting_structure": "a calculated one from the Alexandria database"}, "values": {"sites": {"Y1": {"Vzz_1e21_V_per_m2": -5.9, "asymmetry": 0.05}, "Y2": {"Vzz_1e21_V_per_m2": -5.04, "asymmetry": 0.06}, "Rh": {"Vzz_1e21_V_per_m2": -4.55, "asymmetry": 0.67}, "Al1": {"Vzz_1e21_V_per_m2": 1.35, "asymmetry": 0.97, "Vzz_axis": "along c", "isotope": "27Al", "quadrupole_coupling_size_MHz": 4.78, "highest_NQR_line_MHz": 1.27}, "Al2": {"Vzz_1e21_V_per_m2": 1.7, "asymmetry": 0.3, "Vzz_axis": "at 82° to its shortest bond (to Al)", "isotope": "27Al", "quadrupole_coupling_size_MHz": 6.02, "highest_NQR_line_MHz": 1.78}, "Al3": {"Vzz_1e21_V_per_m2": 1.72, "asymmetry": 0.43, "Vzz_axis": "at 84° to its shortest bond (to Rh)", "isotope": "27Al", "quadrupole_coupling_size_MHz": 6.1, "highest_NQR_line_MHz": 1.77}}}, "ground_state": {"method": "r²SCAN", "program": "dft", "energy_above_hull_meV_per_atom": 68, "magnetic_order": "none"}, "notes_on_the_results": {"notes": ["By Löwdin's projections, Al1's p orbital along the axis of Vzz holds 0.73 electrons, and the two across it 0.79 each on average; Al2's p orbital along the axis of Vzz holds 0.70 electrons, and the two across it 0.80 each on average; Al3's p orbital along the axis of Vzz holds 0.72 electrons, and the two across it 0.80 each on average. These counts move charge from anions to cations, so they compare only between sites with like neighbours, and to about 0.03 electron. In our tests an imbalance of under 0.2 electron followed the gradient poorly.", "At Y1, Y2 and Rh, a coarser mesh of k-points may change the gradient by up to a quarter, or by 0.04 × 10²¹ V/m² where it is small.", "Where the asymmetry is near 1, Vzz's sign and axis say little."]}, "run_times": {"this_property": ["r²SCAN single point with electric field gradients, 2 runs (14 atoms): 10 s (768 k-points) and 12 s (375 k-points) on 16 vCPUs.", "r²SCAN single point (14 atoms, 375 k-points): 10 s on 16 vCPUs (AMD EPYC).", "Together these used 8.5 vCPU-minutes."]}}